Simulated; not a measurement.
{"formula": "TcC5O5Br", "space_group": "Pnma", "property": "relaxed structure and formation energy", "method": {"name": "r²SCAN+rVV10", "program": "dft", "known_error": "On crystals of molecules or chains in our tests, it missed measured formation enthalpies by 0.07 eV per atom and volumes by 3% on average. Its competing phases and elements may have used any of our builds. Put on one zero, their energies agreed within 0.13 meV per atom in nine of ten, but about one magnetic run in fifty ended in another state."}, "notes": ["A learned potential took the relaxation's first steps, and DFT finished it. No distortion of lower symmetry was looked for, except any that an order of spins or orbitals brings, so the crystal may be unstable against one.", "The hull is built from a list of measured and predicted phases of these elements, in the same method. Most of those were relaxed by a learned potential and then loosely by DFT, which in a few left the potential's cell as it was.", "In our tests the cohesive energies of 22 transition metals missed by 0.4 eV per atom on average, and a compound carries its elements' errors in proportion.", "The density takes Tc's mass number as 98.", "The cohesive energy is relative to free atoms, and not to free molecules.", "A label such as C1 counts that element's sites, in the structure's order.", "Our list of phases has no other structure of this formula, so none was compared.", "Technetium has no stable isotope, so this crystal is radioactive.", "In a crystal of molecules, the gap in r²SCAN+rVV10 was typically 35 to 45% narrower than by G₀W₀ in our tests."], "structure": {"cell": {"a": 11.596, "b": 11.306, "c": 6.023}, "sites": [["Tc", "4c", 0.119, 0.25, 0.0499], ["C", "4c", 0.0232, 0.25, 0.791], ["C", "8d", 0.0243, 0.1222, 0.1906], ["C", "8d", 0.223, 0.1248, 0.924], ["O", "4c", 0.465, 0.25, 0.8631], ["O", "8d", 0.0259, 0.5459, 0.734], ["O", "8d", 0.2175, 0.5535, 0.3576], ["Br", "4c", 0.2535, 0.25, 0.4026]], "relaxed_in": "r²SCAN+rVV10", "before_relaxation": {"source": "a calculated one from the Open Quantum Materials Database", "space_group": "Pnma", "cell": {"a": 11.603, "b": 11.416, "c": 5.991}, "sites": [["Tc", "4c", 0.1234, 0.25, 0.0537], ["C", "4c", 0.0257, 0.25, 0.795], ["C", "8d", 0.0289, 0.124, 0.1959], ["C", "8d", 0.2253, 0.1258, 0.924], ["O", "4c", 0.4654, 0.25, 0.8597], ["O", "8d", 0.0228, 0.5478, 0.7277], ["O", "8d", 0.2164, 0.5534, 0.3531], ["Br", "4c", 0.2583, 0.25, 0.4049]]}}, "values": {"formation_energy_eV_per_atom": -0.786, "energy_above_hull_meV_per_atom": 200, "cohesive_energy_eV_per_atom": 5.86, "band_gap_eV": 2.84, "gap_is_direct": false, "least_direct_gap_eV": 2.96, "density_g_per_cm3": 2.67, "volume_Å3_per_atom": 16.45, "magnetic_order": "none", "dimensions_of_bonding": 0, "is_polar": false, "nearest_neighbours_Å": {"C–O": 1.13, "Tc–C": 1.91, "Tc–Br": 2.63}, "neighbours": {"Tc": "5 C (1 at 1.91, 2 at 2.00 and 2 at 2.01 Å) and 1 Br at 2.63 Å [TcC₅Br octahedron]", "C1, C2 and C3": "1 O at 1.13 to 1.15 Å and 1 Tc at 1.91 to 2.01 Å (O–C–Tc 177 to 179°)", "O1, O2 and O3": "1 C at 1.13 to 1.15 Å", "Br": "1 Tc at 2.63 Å"}, "lowest_mixture_of_other_formulas": [{"formula": "CO2", "space_group": "Pa-3", "share_of_atoms": 0.438, "formation_energy_eV_per_atom": -1.384, "structure_is_from": "the Materials Project"}, {"formula": "C", "share_of_atoms": 0.271}, {"formula": "TcO2", "space_group": "Pbcn", "share_of_atoms": 0.188, "formation_energy_eV_per_atom": -1.719, "structure_is_by_analogy": true}, {"formula": "TcBr4", "space_group": "Pbca", "share_of_atoms": 0.104, "formation_energy_eV_per_atom": -0.566, "structure_is_from": "the Materials Project"}], "energy_above_that_mixture_meV_per_atom": 200}, "notes_on_the_results": {"notes": ["The strongest bonds, judged by their lengths, form separate TcC₅O₅Br groups, and the shortest contact between those is O–O at 3.06 Å.", "The formation energy is relative to hcp Tc, graphite, O₂ molecules and solid Br₂.", "No moments survive from a start with parallel spins.", "The band gap is indirect, from Γ to the zone-boundary point k = (0, 0.5, 0.5). The least direct gap lies at Γ. Here k is in the reciprocal axes of the conventional cell."]}, "run_times": {"relaxation_and_ground_state": ["The learned potential PET-MAD, first guess at the structure, which DFT may not use (48 atoms): 15 s on 4 vCPUs (Intel Xeon).", "r²SCAN+rVV10 single point (48 atoms, 12 k-points, spin-polarised): 8 s on 16 vCPUs (AMD EPYC).", "r²SCAN+rVV10 relaxation, 2 runs (48 atoms): 9 s (54 k-points, 2 steps) and 14 s (12 k-points, 9 steps) on 16 vCPUs (AMD EPYC).", "r²SCAN+rVV10 single point with band energies, 2 runs (48 atoms, 12 k-points): 18 s (bands at 17 k-points) and 19 s (bands at 51 k-points) on 16 vCPUs.", "Together these used 19 vCPU-minutes."]}}